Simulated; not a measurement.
{"formula": "CsNiBr3", "space_group": "P6_3/mmc", "property": "lattice thermal conductivity", "of": {"temperature_K": 600}, "method": {"name": "the phonons' Boltzmann equation with three-phonon, four-phonon and isotope scattering but none by spins, and wave-like tunnelling between branches, on forces from r²SCAN+U+rVV10", "program": "The DFT code, phono3py 4.13 and FourPhonon 1.3, with our own scripts for the force constants", "known_error": "In our tests near 300 K, some in PBEsol, crystals that were too anharmonic for this method or had imaginary modes came out at 0.3 to 4 times the measured value."}, "notes": ["Wavevectors q are in the reciprocal axes of the conventional cell.", "The remaining notes are on the crystal's structure and ground state.", "In our tests on five chlorides and bromides, the gap in r²SCAN with a U was up to 1.5 eV too narrow.", "r²SCAN+U+rVV10 can choose the wrong magnetic order, or give one to a crystal that really has none."], "caution": "Some of these results are doubtful; see the notes after them.", "values": {"conductivity_W_per_m_K": null}, "structure": {"cell": {"a": 7.453, "c": 6.225}, "sites": [["Cs", "2c", "1/3", "2/3", 0.25], ["Ni", "2a", 0, 0, 0], ["Br", "6h", 0.842, 0.684, 0.25]], "relaxed_in": "r²SCAN+U+rVV10 (U = 2.4 eV on Ni)", "starting_structure": "a measured one from the Crystallography Open Database"}, "ground_state": {"method": "r²SCAN+U+rVV10", "program": "dft", "energy_above_hull_meV_per_atom": 0, "magnetic_order": "antiferromagnetic"}, "notes_on_the_results": {"notes": ["The conductivity isn't settled, since in displacements as large as thermal motion's at 600 K the cubic forces are 35.5% of the harmonic ones, and we trust force constants of the lattice at rest only up to 30%. The fitted force constants give no imaginary phonon.", "Its phonons' widths are on average 9.9% of their frequencies, where we trust this perturbation theory only up to 8%. Without four-phonon scattering, whose calculated rates are unsure once they are so high, the mean width would be 6.1%. The solution itself came to 0.54 W/(m K), as a mean over directions. That and the figures below may be far off, and count as no values. In our tests, crystals that were too anharmonic mostly came out at 0.4 to 0.9 times their measured conductivities, but CuI at 4 times. The force constants were fitted to the forces in 34 randomly displaced supercells, with Born charges found by perturbation theory with PBEsol+U, on the crystal as relaxed in that, with a U of 6.2 eV on Ni.", "By direction, the solution came to 0.32 W/(m K) in the plane of a and b, and 0.99 along c.", "The forces are those of the antiferromagnetic state that was calculated, at 0 K. Its spins then have less symmetry than the crystal, so the fit averages the force constants over their domains, and misses the harmonic forces by 0.6%. Heat that the spins carry is left out, and so is their scattering of phonons. That scattering would lower the lattice's part, above all where the spins are disordered. In our test at 300 K, MnF₂, MnO and MnTe, and NiO and Fe₂O₃ with a U, came out at 0.7 to 1.4 times their measured conductivities, but Cr₂O₃ at 3.4 times.", "The heat capacity is 1.37 MJ/(m³ K). In displacements as large as classical thermal motion's, the cubic forces are 36% of the harmonic ones. The strongest bonds set that figure, which says little of a loosely held atom. Over all the modes, most of which carry little heat, the phonons' widths are on average 9.9% of their frequencies, and would be 6.1% without four-phonon scattering. Four-phonon collisions make 28% of the scattering of those that carry the heat.", "Half of the heat is carried by phonons below 39 cm⁻¹, and nine tenths below 115, in a spectrum that reaches 220 and whose widest gap runs from 129 to 147. Half is carried by free paths of over 3.2 nm, in modes that hold 3.8% of the heat capacity. Half is carried by phonons that are faster than 1.5 km/s, and half by those that live longer than 1.8 ps. These medians follow whichever modes still carry the heat, so more scattering can raise them. Those figures are of the mean over directions. In the worst one, half of the heat is carried by modes that hold 0.47% of the heat capacity, and the carriers' velocities have a median component that way of 1.1 km/s, and their lifetimes a median of 3.8 ps. In the best, those are 4.0%, 1.5 km/s and 1.2 ps.", "By frequency, in steps of 20 cm⁻¹ from zero, the shares of the heat are 23, 28, 12, 10, 11, 7, 1, 1 and 5%, with 2% above 180. By branch, counted from the lowest at each wavevector, the first 6 carry 16, 19, 17, 1, 2 and 4%, and the other 24 together 41%.", "These are the 8 modes with the largest shares of the heat on this mesh of 891 wavevectors, each with its number of equivalent wavevectors, its frequency, speed and lifetime, and their joint share: branch 3 at q = (1/9, 0, 0), ×6, 16 cm⁻¹, 2.7 km/s, 14 ps, 4.1%; branch 2 at q = (1/9, 0, 1/11), ×12, 14 cm⁻¹, 1.9 km/s, 13 ps, 2.9%; branch 3 at q = (1/9, 0, 1/11), ×12, 19 cm⁻¹, 2.6 km/s, 6.2 ps, 2.8%; branch 2 at q = (1/9, 0, 0), ×6, 9 cm⁻¹, 1.5 km/s, 21 ps, 2.0%; branch 2 at q = (1/9, 1/9, 1/11), ×12, 18 cm⁻¹, 2.2 km/s, 6.0 ps, 1.6%; branch 3 at q = (0, 0, 1/11), ×2, 16 cm⁻¹, 3.3 km/s, 12 ps, 1.4%; branch 1 at q = (2/9, 1/9, 1/11), ×24, 22 cm⁻¹, 2.2 km/s, 3.2 ps, 1.4%; branch 1 at q = (1/9, 0, 1/11), ×12, 11 cm⁻¹, 1.4 km/s, 10 ps, 1.4%. The modes nearest Γ also stand for the longer waves that the mesh misses, so their shares, and those of the lowest frequencies, depend on the mesh. The four-phonon rates are sampled at random, so the lifetime and share of a mode that is scattered mostly that way can be far off.", "It would be 41% higher without four-phonon scattering, the same with one isotope of each element, and the same by relaxation times. Tunnelling between modes gives 19% of it, or 0.11 W/(m K), which is left out of the shares of the heat above. Our own correction for the longest sound waves, which phono3py's mesh samples poorly, gives 6% of the conductivity. In grains of 100 nm, whose walls scatter every phonon, it is 0.51 W/(m K), or 94% as much. That includes 0.11 W/(m K) of tunnelling, which was calculated again with the walls' scattering added to the modes' widths. Of the heat in those grains, tunnelling aside, half is carried below 44 cm⁻¹ and nine tenths below 119, and the lowest three branches carry 50%. With tunnelling, the conductivity within such a grain is 0.29 W/(m K) along a, 0.29 along b and 0.96 along c. Tunnelling isn't calculated again for the mean values without four-phonon scattering and with one isotope of each element, but is held at 0.11 W/(m K).", "By the fitted force constants, the lowest optical mode at Γ is 43 cm⁻¹, moving the atoms mostly along c, with 100% of its kinetic energy on Cs; and the lowest mode of the waves that double the cell, at M, is 22 cm⁻¹, moving the atoms mostly along c, with 75% of its kinetic energy on Br and 19% on Ni. Under 40 cm⁻¹ the fit can be off by tens of cm⁻¹, and can hide a weak instability. A mode can be low because its atoms are heavy, so these shares needn't show which atom is held most loosely.", "At 600 K its phonons are strongly damped. Heat then also shifts their frequencies, which is left out, and can change the value by a third or more.", "A separate calculation of its harmonic spectrum, by frozen waves, found no imaginary mode at its own wavevectors."]}, "run_times": {"this_property": ["Drawing of randomly displaced supercells: 1 s on 4 vCPUs (AMD EPYC).", "r²SCAN+U+rVV10 single point, 38 runs (spin-polarised): from 16 s (60 atoms, 2 k-points) to 1.7 min (100 atoms, 6 k-points) on 16 vCPUs (AMD EPYC), summing to 25 min.", "PBEsol+U single point (20 atoms, 18 k-points, spin-polarised): 17 s on 4 vCPUs (AMD EPYC).", "PBEsol+U single point (20 atoms, 90 k-points, spin-polarised): 20 s on 16 vCPUs (AMD EPYC).", "PBEsol+U relaxation (20 atoms, 18 k-points, spin-polarised, 4 steps): 9 s on 16 vCPUs (AMD EPYC).", "PBEsol+U single point with band energies, 2 runs (20 atoms, 90 k-points, spin-polarised): 21 s (bands at 25 k-points) and 31 s (bands at 48 k-points) on 16 vCPUs (AMD EPYC).", "PBEsol+U DFPT permittivity and Born charges with their ground state (20 atoms, 36 k-points, 144-point k-mesh for the field's response in a reduced basis, spin-polarised): 5.3 min on 16 vCPUs (AMD EPYC).", "phono3py and FourPhonon, phonon Boltzmann transport with three-phonon scattering and randomly sampled four-phonon processes, after a fit of force constants to given forces (10 atoms, 891 three-phonon q-points): 3.0 min on 16 vCPUs (AMD EPYC).", "Together these used 9.2 vCPU-hours."]}}